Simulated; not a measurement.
{"formula": "AuBr", "space_group": "P4_2/ncm", "property": "Seebeck coefficient against doping and temperature", "of": {"carriers": "holes"}, "method": {"name": "Boltzmann equation at a constant relaxation time, on r²SCAN's bands with spin–orbit coupling and without rVV10", "program": "The DFT code and BoltzTraP2 26.3.1", "known_error": "In our only tests with gaps over 1 eV in r²SCAN, on three oxides and TiCoSb, whose gaps reach 2.2 eV, it fell short of all 14 measured coefficients, typically by a third. Our checks add no k-points between the lines that a note describes, so a value can occasionally be off by several times what they show, above all where many bands cross near an edge, as in a supercell."}, "notes": ["Each mass is that of one parabolic band with as many holes and the same conductivity or Seebeck coefficient.", "While one sign of carrier conducts, the coefficient depends on how the relaxation time changes with energy, and not on its length. The second set of values has scattering in proportion to the density of states, which in doped crystals missed measurements by more, nearly always falling short, and sometimes had the wrong sign.", "The highest power factor is sought among the dopings of 10¹⁷ to 10²¹ per cm³ that give the coefficient the carriers' own sign, and leave the Fermi level within 0.5 eV of the gap.", "Doping only moves the Fermi level in the static crystal's bands, which is crude at 10²¹ per cm³. Phonon drag and polarons are left out, and whether the crystal can be so doped or so heated isn't calculated.", "The remaining notes are on the crystal's structure and ground state.", "In our tests on compounds of Rh, Ir, Pd, Pt or Au with oxygen or a halogen, the gap in r²SCAN+rVV10 was typically 30 to 50% narrower than HSE06's, which may itself be too wide."], "caution": "Some of these results are doubtful; see the notes after them.", "values": {"net_doping_per_cm3": [1e+18, 1e+19, 1e+20, 1e+21], "seebeck_coefficient_microvolt_per_K": {"300 K": [628, 430, 234, 68], "600 K": [700, 501, 304, 116], "900 K": [739, 540, 342, 150]}, "seebeck_coefficient_with_scattering_by_density_of_states_microvolt_per_K": {"300 K": [604, 406, 210, 56], "600 K": [675, 477, 280, 96], "900 K": [713, 515, 317, 125]}, "seebeck_coefficient_by_axis_microvolt_per_K": {"a": {"300 K": [628, 430, 234, 68], "600 K": [699, 501, 304, 116], "900 K": [739, 540, 342, 150]}, "c": {"300 K": [642, 445, 255, 67], "600 K": [715, 516, 318, 130], "900 K": [754, 558, 360, 168]}}, "conductivity_over_relaxation_time_1e18_per_ohm_m_s": {"300 K": [0.039, 0.39, 3.9, 37], "600 K": [0.037, 0.37, 3.7, 35], "900 K": [0.035, 0.35, 3.5, 33]}, "conductivity_over_relaxation_time_by_axis_1e18_per_ohm_m_s": {"a": {"300 K": [0.058, 0.58, 5.8, 55], "600 K": [0.056, 0.56, 5.5, 52], "900 K": [0.052, 0.52, 5.2, 49]}, "c": {"300 K": [0.00055, 0.0055, 0.055, 0.61], "600 K": [0.00059, 0.006, 0.06, 0.61], "900 K": [0.00061, 0.0061, 0.061, 0.61]}}, "undoped_seebeck_coefficient_microvolt_per_K": {"900 K": 101}, "undoped_seebeck_coefficient_with_scattering_by_density_of_states_microvolt_per_K": {"900 K": -477}, "undoped_seebeck_coefficient_by_axis_microvolt_per_K": {"a": {"900 K": 363}, "c": {"900 K": -1145}}, "undoped_conductivity_over_relaxation_time_1e18_per_ohm_m_s": {"900 K": 0.00026}, "undoped_conductivity_over_relaxation_time_by_axis_1e18_per_ohm_m_s": {"a": {"900 K": 0.00032}, "c": {"900 K": 0.00013}}, "undoped_carriers_of_each_sign_per_cm3": {"900 K": 3900000000000000.0}, "fermi_level_below_the_valence_band_top_eV": {"300 K": [-0.13, -0.07, 0.0, 0.12], "600 K": [-0.3, -0.18, -0.06, 0.11], "900 K": [-0.5, -0.32, -0.14, 0.09]}, "conductivity_mass_in_electron_masses": {"300 K": [0.72, 0.72, 0.72, 0.76], "600 K": [0.75, 0.76, 0.76, 0.8], "900 K": [0.8, 0.8, 0.81, 0.85]}, "seebeck_mass_in_electron_masses": {"300 K": [2.8, 2.8, 2.8, 2.3], "600 K": [2.5, 2.5, 2.4, 2.2], "900 K": [2.2, 2.2, 2.2, 2.0]}, "highest_power_factor_over_relaxation_time_1e10_W_per_m_K2_s": {"300 K": 25, "600 K": 52, "900 K": 75}, "doping_at_that_power_factor_per_cm3": {"300 K": 3e+20, "600 K": 5e+20, "900 K": 8e+20}, "seebeck_coefficient_at_that_power_factor_microvolt_per_K": {"300 K": 154, "600 K": 166, "900 K": 171}, "gap_of_these_bands_eV": 1.75}, "structure": {"origin_choice": 2, "cell": {"a": 4.156, "c": 12.6}, "sites": [["Au", "4c", 0, 0, 0.5], ["Br", "4e", 0.25, 0.25, 0.1584]], "relaxed_in": "r²SCAN+rVV10", "starting_structure": "a measured one from the Crystallography Open Database"}, "ground_state": {"method": "r²SCAN+rVV10", "program": "dft", "energy_above_hull_meV_per_atom": 8, "magnetic_order": "none"}, "notes_on_the_results": {"notes": ["The bands have a gap of 1.75 eV, against a gap of 1.83 eV without spin–orbit coupling.", "The sums count the calculated bands' states within 1.2 eV of the band edges, with BoltzTraP2's limit on the Fermi function's argument (fd._FD_XMAX) set to 60. For the second set, our script finds the mean squared velocity at each energy in bins of 0.005 meV, on up to eight randomly shifted k-meshes.", "BoltzTraP2 interpolated the bands from 662 k-points that symmetry leaves distinct, and misses further points near the edges by about 1 meV. The crystal's lattice planes lie up to 12.6 Å apart, so each k-point near a band edge was put on a line of 12 across the zone, at right angles to those planes. As a check, the sums were repeated with lines of half as many, and with a Fourier series that is smoother from one line to the next, each time with other random shifts. That changes the given tables of Seebeck coefficients and conductivities by 4% or less, with a coefficient's size taken as at least 86 μV/K and at most 500.", "The undoped values hang on the gap, and the coefficient above all on the assumption that electrons and holes have the same relaxation time. At 900 K the two sets disagree even in its sign, so the bands alone don't settle it. At 900 K they hold only for a perfect crystal, since a real one's defects can outnumber so few carriers. At 300 and 600 K so few carriers cross the gap that they aren't given.", "The values without an axis are for grains of all orientations side by side. It can conduct under 5% as well along c as it does at best, so the coefficient there is of little use.", "The remaining notes are on the crystal's structure and ground state.", "An estimate puts this formula's other structure higher. It rests on a stored DFT result in the DFT code's r²SCAN+D4, shifted by a fit to the scale of the DFT code's r²SCAN+rVV10. Only the shift depends on a structure that a learned potential relaxed."]}, "run_times": {"this_property": ["r²SCAN single point, 2 runs (8 atoms): 7 s (50 k-points) and 8 s (243 k-points) on 4 vCPUs (AMD EPYC).", "r²SCAN single point with band energies, 6 runs (8 atoms, 50 k-points): from 5 s to 7 s (both of those: bands at 6 k-points) on 4 vCPUs (AMD EPYC), summing to 36 s.", "r²SCAN+SOC single point with band energies, 4 runs (8 atoms, 50 k-points): from 9 s (bands at 29 k-points) to 28 s (bands at 181 k-points) on 16 vCPUs (AMD EPYC), summing to 73 s.", "r²SCAN+SOC single point with band energies, 2 runs (8 atoms, 50 k-points, bands at 151 k-points): 3.6 to 4.0 min each on 4 vCPUs (Intel Xeon).", "BoltzTraP2, band interpolation and Boltzmann transport, 3 runs (8 atoms, 8 bands): from 20 s to 33 s (both of those: 662 irreducible k-points) on 4 vCPUs (AMD EPYC), summing to 82 s.", "Together these used 59 vCPU-minutes."]}}